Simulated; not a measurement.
{"formula": "V4Pt5Au", "space_group": "P4/mmm", "property": "magnetic ground state among collinear orders", "method": {"name": "r²SCAN", "program": "dft", "known_error": "On metals of V to Ni other than oxides and halides in our tests, it told rightly whether a magnet has a net moment or is an antiferromagnet in 82 of 96, made strong magnets' net moments 14% too large on average, and gave moments to 13 of 22 that have no magnetic order. Its competing phases and elements may have used any of our builds. Put on one zero, their energies agreed within 0.13 meV per atom in nine of ten, but about one magnetic run in fifty ended in another state."}, "notes": ["The moments are spins alone, and a site's is that within a sphere whose radius is about 0.4 of its atom's shortest bond.", "A label such as V1 counts that element's sites, in the structure's order.", "The values with spin–orbit coupling rest on a further run, with no atom moved and the spins started along c. All the others leave it out.", "Plain r²SCAN's moments in the antiferromagnetic metals that we tested were about right where the measured ones are large, but 1 to 2 μB too high where those are about 2 μB or less. Plain r²SCAN also gives moments, small or large, to many metals that have no magnetic order."], "caution": "Some of these results are doubtful; see the notes after them.", "values": {"magnetic_order": "antiferromagnetic", "kind_of_order_is_decided_in_this_method": true, "net_moment_μB_per_formula_unit": 0.0, "site_moments_μB": {"V1": [1.17, -1.17], "V2": [0.99, -0.99]}, "with_spin_orbit": {"sizes_of_spin_moments_μB": {"V": {"from": 0.98, "to": 1.15}}}, "without_it_on_the_same_k_points": {"sizes_of_spin_moments_μB": {"V": {"from": 1.01, "to": 1.17}}}, "list_of_orders": [{"order": "the ground state's order (spins opposed in all of the V1–V1 pairs at 2.71 Å, none at 3.86 Å and all of the V2–V2 pairs at 8.14 Å)", "energy_meV_per_magnetic_atom": -38}, {"order": "spins opposed in all of the V1–V1 pairs at 2.71 Å, none at 3.86 Å and none of the V2–V2 pairs at 8.14 Å", "energy_meV_per_magnetic_atom": -38}, {"order": "spins opposed in all of the V1–V1 pairs at 2.71 Å, all at 3.86 Å and all of the V2–V2 pairs at 8.14 Å", "energy_meV_per_magnetic_atom": -34}, {"order": "no moments", "energy_meV_per_magnetic_atom": 0}]}, "structure": {"cell": {"a": 2.728, "c": 19.7}, "sites": [["V", "2g", 0, 0, 0.098], ["V", "2g", 0, 0, 0.2937], ["Pt", "1c", 0.5, 0.5, 0], ["Pt", "2h", 0.5, 0.5, 0.1958], ["Pt", "2h", 0.5, 0.5, 0.3852], ["Au", "1b", 0, 0, 0.5]], "relaxed_in": "r²SCAN", "starting_structure": "a calculated one from the Alexandria database"}, "ground_state": {"method": "r²SCAN", "program": "dft", "energy_above_hull_meV_per_atom": 49}, "notes_on_the_results": {"notes": ["By their coarse meshes of k-points, the list's energies can be several meV off.", "Spins are opposed in all of the V1–V1 pairs at 2.73 Å and in all of the V2–V2 pairs at 2.73 Å. Only some starts reach its moments, and DFT often gives such a metal moments that the real one lacks, so this one's may not be real.", "This is the lowest state found from 16 collinear starts. The list's distances and energies, per V, are from rougher runs with fewer k-points, on the structure relaxed from parallel spins. With the two compared states relaxed and with the full k-points, this state lies 43 meV per V below the state without moments. The list leaves out further states, from −32 up."]}}